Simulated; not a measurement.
{"formula": "C10H8F3NO", "space_group": "P-1", "property": "spin–orbit splittings at the band edges", "method": {"name": "r²SCAN with spin–orbit coupling", "program": "dft", "known_error": "In our tests on 11 semiconductors with no atom heavier than tellurium, r²SCAN's split-off energies were typically 5% under the measured ones (in Carrier and Wei, arXiv:cond-mat/0403409), while its gaps are usually too narrow, and its spin splittings have had only one test against measurement (Sakano et al., arXiv:1205.3005)."}, "notes": ["The bands, and so the gap, were made self-consistent with spin–orbit coupling, with no atom moved.", "The crystal has an inversion, which with time reversal keeps every level twofold, so no band's spins are split.", "Coordinates of k are in the reciprocal axes of the conventional cell.", "The remaining notes are on the crystal's structure and ground state.", "In a crystal of molecules, the gap in r²SCAN+rVV10 was typically 35 to 45% narrower than by G₀W₀ in our tests."], "structure": {"cell": {"a": 6.415, "b": 7.39, "c": 9.689, "alpha": 73.28, "beta": 77.42, "gamma": 82.39}, "sites": [["C", "2i", 0.0488, 0.2257, 0.4882], ["C", "2i", 0.0894, 0.8057, 0.2156], ["C", "2i", 0.1145, 0.6478, 0.7211], ["C", "2i", 0.1145, 0.1209, 0.7327], ["C", "2i", 0.156, 0.7004, 0.4613], ["C", "2i", 0.1867, 0.1343, 0.5839], ["C", "2i", 0.226, 0.7161, 0.313], ["C", "2i", 0.2697, 0.6087, 0.5865], ["C", "2i", 0.2711, 0.2214, 0.2502], ["C", "2i", 0.2804, 0.2845, 0.0819], ["H", "2i", 0.0764, 0.5184, 0.8072], ["H", "2i", 0.143, 0.8189, 0.0995], ["H", "2i", 0.1785, 0.7442, 0.7649], ["H", "2i", 0.2211, 0.0506, 0.8081], ["H", "2i", 0.3017, 0.4568, 0.598], ["H", "2i", 0.3438, 0.0743, 0.5459], ["H", "2i", 0.3855, 0.6602, 0.2728], ["H", "2i", 0.422, 0.669, 0.5719], ["O", "2i", 0.4355, 0.1488, 0.2941], ["N", "2i", 0.0835, 0.2603, 0.334], ["F", "2i", 0.1176, 0.232, 0.0387], ["F", "2i", 0.2787, 0.4751, 0.0316], ["F", "2i", 0.4611, 0.2114, 0.0143]], "relaxed_in": "r²SCAN+rVV10", "starting_structure": "a measured one from the Crystallography Open Database"}, "values": {"r²SCAN_gap_without_the_coupling_eV": 3.27, "r²SCAN_gap_with_the_coupling_eV": 3.27, "valence_top_at": "zone-boundary point k = (0.5, 0, 0)", "conduction_bottom_at": "zone-boundary point k = (0.5, 0, 0)", "valence_spin_splitting_meV": 0, "valence_spin_splitting_coefficient_α_eV_Å": 0, "conduction_spin_splitting_meV": 0, "conduction_spin_splitting_coefficient_α_eV_Å": 0}, "ground_state": {"method": "r²SCAN+rVV10", "program": "dft", "energy_above_hull_meV_per_atom": 288, "magnetic_order": "none"}, "notes_on_the_results": {"notes": ["Without the coupling, neither edge is a threefold level that lies clear of the other bands, so no split-off energy is given.", "The remaining notes are on the crystal's structure and ground state.", "Its volume ends 11% smaller than in the measured structure from which it began. The calculation leaves out thermal and zero-point expansion."]}, "run_times": {"this_property": ["r²SCAN single point, 2 runs (46 atoms): 9 s (100 k-points) and 10 s (24 k-points) on 16 vCPUs.", "r²SCAN single point with band energies, 3 runs (46 atoms, 24 k-points): from 11 s (bands at 30 k-points) to 44 s (bands at 117 k-points) on 16 vCPUs (Intel Xeon), summing to 70 s.", "r²SCAN+SOC single point with band energies (46 atoms, 24 k-points, with a search for the band edges over many further k-points): 44 s on 16 vCPUs (Intel Xeon).", "Together these used 35 vCPU-minutes."]}}